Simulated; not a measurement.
{"formula": "Li3Pu2HfSe6", "space_group": "C2/m", "property": "magnetic ground state among collinear orders", "method": {"name": "r²SCAN", "program": "dft", "known_error": "On compounds of Ce, Yb and the actinides in our tests, it told rightly whether a magnet has a net moment or is an antiferromagnet in 29 of 41, and gave moments to 30 of 43 that have no magnetic order."}, "notes": ["The moments are spins alone, and a site's is that within a sphere whose radius is about 0.4 of its atom's shortest bond.", "A label such as Se1 counts that element's sites, in the structure's order.", "The values with spin–orbit coupling rest on a further run, with no atom moved and the spins started along c. All the others leave it out. A small change in an actinide's spin doesn't show that the coupling matters little.", "The polarisation is averaged over about 0.1 eV.", "A partly filled 5f shell has several states in r²SCAN, and a calculation can end in one that is up to 0.1 eV per atom above the lowest, with another gap and another ranking of the magnetic orders. In our tests, r²SCAN's volumes for metals with moments on plutonium ran from 6% too small to 10% too large.", "The moments on plutonium are the spins alone, without the orbital moment, which opposes the spin and is usually as large or larger. The real moments on plutonium, and their order, may be quite different, and in many such metals they vanish. With five 5f electrons plutonium's real moment is about 1 μB at most, and with six it is zero, so a larger spin here doesn't mean a larger real moment.", "r²SCAN can give a metal moments that are too large, or that the real one lacks, and can choose the wrong order."], "caution": "Some of these results are doubtful; see the notes after them.", "values": {"magnetic_order": "ferromagnetic", "kind_of_order_is_decided_in_this_method": false, "net_moment_μB_per_formula_unit": 11.0, "magnetisation_T": 0.46, "site_moments_μB": {"Pu": 5.05, "Hf": 0.14, "Se1": -0.04, "Se2": -0.04}, "spin_polarisation_at_fermi_level_percent": 100, "whole_band_gap_of_the_insulating_spin_eV": 2.3, "with_spin_orbit": {"sizes_of_spin_moments_μB": {"Pu": 4.84, "Hf": 0.17}, "net_spin_moment_μB_per_formula_unit": 10.68}, "without_it_on_the_same_k_points": {"sizes_of_spin_moments_μB": {"Pu": 5.05, "Hf": 0.14}, "net_spin_moment_μB_per_formula_unit": 11.0}, "list_of_orders": [{"order": "parallel spins", "energy_meV_per_magnetic_atom": 0}, {"order": "spins opposed in none of the Pu–Pu pairs at 4.05 Å and all at 6.84 Å", "energy_meV_per_magnetic_atom": 2.3}, {"order": "spins opposed in half of the Pu–Pu pairs at 4.05 Å and half at 6.84 Å", "energy_meV_per_magnetic_atom": 17.0}, {"order": "spins opposed in half of the Pu–Pu pairs at 4.05 Å and none at 6.84 Å", "energy_meV_per_magnetic_atom": 21}, {"order": "spins opposed in all of the Pu–Pu pairs at 4.05 Å and none at 6.84 Å", "energy_meV_per_magnetic_atom": 23}]}, "structure": {"cell": {"a": 7.017, "b": 12.357, "c": 6.844, "beta": 109.54}, "sites": [["Li", "2a", 0, 0, 0], ["Li", "4g", 0, 0.3494, 0], ["Pu", "4h", 0, 0.1682, 0.5], ["Hf", "2d", 0, 0.5, 0.5], ["Se", "4i", 0.2669, 0, 0.7462], ["Se", "8j", 0.2351, 0.3468, 0.7521]], "relaxed_in": "r²SCAN", "starting_structure": "a calculated one from the Alexandria database"}, "ground_state": {"method": "r²SCAN", "program": "dft", "energy_above_hull_meV_per_atom": 31}, "notes_on_the_results": {"notes": ["By their coarse meshes of k-points, the list's energies can be several meV off.", "The magnetic order is undecided, since the lowest states are too close to rank with confidence. One of them has opposed spins and no net moment, and the values are for another.", "This is the lowest state found from 13 collinear starts. The list's distances and energies, per Pu, are from rougher runs with fewer k-points, on the structure relaxed from parallel spins. With the full k-points, and relaxed only where that promised a gain, the best other state lies 3.0 meV per Pu higher. The list leaves out further states, from +22 up.", "It is a half-metal, with its gap in the minority spin. DFT can miss strong correlation in the 5f bands of plutonium, so the real states at the Fermi level may be quite different."]}}